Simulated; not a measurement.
{"material": "NiSi2P3", "space_group": "Imm2 (44)", "method": "Plane-wave PAW DFT in our DFT code, on a perfect, fully ordered crystal, which may really be disordered, or stable only at another pressure or temperature. The main method, r²SCAN, relaxed it at 0 K within its space group, and searched its primitive cell for a lower electronic or magnetic state. Its Fermi surface is in r²SCAN, PBEsol, LAK (the meta-GGA of Lebeda, Aschebrock and Kümmel) and HSE06, all from that structure and any moments, with no further search. Spin–orbit coupling is left out unless it's named. The interpolated bands were cut into sheets at a row of energies, for a thermal mean at 295 K, and Chambers's formula was summed over the electrons' semiclassical orbits on them, without magnetic breakdown. Except in any section on phonons, the scattering isn't calculated. Every state is assumed to have either the same mean free path λ or the same relaxation time, whose size then cancels from the weak-field Hall coefficient.", "definitions": "The Hall tensor R is that of E = (R B) × J, and is negative for electrons. Its mean is a third of its trace. The Hall density is 1/|eR|, from that mean, and counts the carriers only for a single round pocket. ρλ is the resistivity times an equal path, and its mean is that of the mean conductivity. The Hall mobility is the size of the mean R over the mean resistivity, so in an anisotropic metal it mixes directions. It's left out where the anisotropy is extreme, or puts it above the mobility for every choice of axes. The ballistic conductance is per area of the named plane. x lies along a, y in the plane of a and b, and z at right angles to both.", "tests": "Our tests, as shares of a Hall tensor's largest component (or of 0.5e-10 m³/C, if that is more), for assumed scattering: in the main method, finer meshes and sheets moved about 4,000 metals' tensors at 0 K by a median 0.3%, about one in 100 by over 10%, and the worst by 56%. Our own sum over the triangles stands in for the orbits where the usual sheets failed, where ρλ differs over tenfold between directions, or where the tensors at 0 and 295 K lie very far apart. In PBEsol, VASP with BoltzTraP2 repeated 131 cells of up to 8 atoms within a median 2.5% for equal paths and 5% for equal times, though a tenth were over about 20% off, and the worst 73%. The finer settings moved the mean transverse magnetoresistance at 100 T nm by a median 0.3% of itself and up to 20%, where it's over 0.001%. HSE06's k-mesh is twice as coarse as the others', and neither it nor the phonons' meshes were tested.", "lab_check": "Our Hall coefficients missed their lab check, which was fixed beforehand for equal paths. In 15 nonmagnetic compounds at room temperature, two of them silicides and none an aluminide, the main method's differed from the measured ones by a median 59%, with one sign wrong, and 5 of 14 elements' signs were wrong too. For equal times the compounds' differed by 57%, with no sign wrong. With the phonons' own scattering they differed by 39%, with no sign wrong, in the 14 that gave a value. Most of the measurements are of films or were read off figures, and three doubtful ones were left out. Other studies of three of our worst misses, which we looked for only afterwards, differ from those used by up to tenfold and lie nearer to ours, so these figures may overstate our errors up to twofold.", "doubts": ["Some of these results are doubtful; see the notes after them."], "with_the_phonons'_scattering": {"method": "The linearised Boltzmann equation was solved at 295 K, at each functional's own 0 K lattice and without spin–orbit coupling, with harmonic phonons and their couplings from density-functional perturbation theory. It leaves out thermal expansion, anharmonicity, defects and all other scattering. The mean free path is ρλ over the resistivity, averaged over three axes.", "by_method": {"r²SCAN": {"Hall_coefficient_1e-10_m3_C": {"field along a": 42.8, "field along b": 14.1, "field along c": 11.8, "mean": 22.9}, "resistivity_uohm_cm": {"along a": 24.5, "along b": 43.6, "along c": 52.0, "mean": 36.2}, "mean_free_path_nm": 11.6, "Hall_mobility_cm2_V_s": 63.0, "cell_lengths_A": [3.515, 11.08, 5.283]}}, "the_resistivity's_lab_check": "This method missed its lab check. At room temperature the main method differed from the measured phonon-limited resistivities of 10 compounds by a factor of 1.6 on average (7 too low). Studies of one compound can differ by 70%. It differed from 16 less certain values, most of which include defects' resistance, by a factor of 1.9 on average (15 too low)."}, "Hall_coefficient_at_295_K_for_assumed_scattering_1e-10_m3_C": {"r²SCAN": {"equal_mean_free_paths": {"field along a": 43.7, "field along b": 7.76, "field along c": 7.05, "mean": 19.5}, "equal_relaxation_times": {"field along a": 35.4, "field along b": 5.04, "field along c": 5.77, "mean": 15.4}}, "PBEsol": {"equal_mean_free_paths": {"field along a": 35.6, "field along b": 7.55, "field along c": 6.64, "mean": 16.6}, "equal_relaxation_times": {"field along a": 29.9, "field along b": 5.33, "field along c": 5.71, "mean": 13.6}}, "LAK": {"equal_mean_free_paths": {"field along a": 55.2, "field along b": 7.52, "field along c": 7.42, "mean": 23.4}, "equal_relaxation_times": {"field along a": 43.7, "field along b": 4.65, "field along c": 5.73, "mean": 18.0}}, "HSE06": {"equal_mean_free_paths": {"field along a": 101.0, "field along b": 7.11, "field along c": 8.23, "mean": 38.8}, "equal_relaxation_times": {"field along a": 73.4, "field along b": 1.98, "field along c": 3.7, "mean": 26.3}}}, "its_mean_for_equal_paths": {"sign": "All 4 methods with a value have it positive, though they share that assumption.", "range_across_methods_1e-10_m3_C": 22.2, "as_percent_of_their_mean_size": 90.0}, "from_that_mean": {"r²SCAN": {"sign": "as of holes", "Hall_density_1e22_per_cm3": 0.32, "Hall_density_per_atom": 0.0549, "Hall_mobility_for_each_nm_of_path_cm2_V_s": 5.57}, "PBEsol": {"sign": "as of holes", "Hall_density_1e22_per_cm3": 0.376, "Hall_density_per_atom": 0.0644, "Hall_mobility_for_each_nm_of_path_cm2_V_s": 5.04}, "LAK": {"sign": "as of holes", "Hall_density_1e22_per_cm3": 0.267, "Hall_density_per_atom": 0.0458, "Hall_mobility_for_each_nm_of_path_cm2_V_s": 6.24}, "HSE06": {"sign": "as of holes", "Hall_density_1e22_per_cm3": 0.161, "Hall_density_per_atom": 0.0276}}, "by_band_in_r²SCAN_for_equal_paths": {"about": "The bands near the Fermi level, upwards in energy, but for those with next to no part. Two that a screw axis sticks together on a face of the zone count as one.", "bands": [{"percent_of_the_conductivity": 6.4, "part_of_the_mean_Hall_coefficient_1e-10_m3_C": 5.03}, {"percent_of_the_conductivity": 27.0, "part_of_the_mean_Hall_coefficient_1e-10_m3_C": 14.4}, {"percent_of_the_conductivity": 66.6, "part_of_the_mean_Hall_coefficient_1e-10_m3_C": 0.071}]}, "magnetoresistance": {"about": "The rise of the resistivity in a field, in % and to no finer than 0.001, for equal paths. It depends only on the field times the path. A mean is over fields and currents along x, y and z. These values have no lab check.", "transverse_mean": {"r²SCAN": {"100 T nm": 1.3, "1000 T nm": 41.0}, "PBEsol": {"100 T nm": 1.3, "1000 T nm": 43.0}, "LAK": {"100 T nm": 1.2, "1000 T nm": 40.0}, "HSE06": {"100 T nm": 1.4, "1000 T nm": 50.0}}, "longitudinal_mean": {"r²SCAN": {"100 T nm": 0.55, "1000 T nm": 17.0}, "PBEsol": {"100 T nm": 0.62, "1000 T nm": 18.0}, "LAK": {"100 T nm": 0.47, "1000 T nm": 16.0}, "HSE06": {"100 T nm": 0.52, "1000 T nm": 20.0}}, "in_r²SCAN_at_100_T_nm": {"field along x": {"current along x": 0.063, "current along y": 1.6, "current along z": 1.6}, "field along y": {"current along x": 0.17, "current along y": 0.78, "current along z": 2.5}, "field along z": {"current along x": 0.17, "current along y": 1.6, "current along z": 0.82}}}, "Fermi_surface": {"r²SCAN": {"rho_lambda_1e-16_ohm_m2": {"along a": 18.2, "along b": 66.3, "along c": 64.3, "mean": 35.0}, "mean_speed_1e5_m_s": 4.88, "ballistic_conductance_1e15_S_m2": {"(001)": 0.141, "(100)": 0.313, "(010)": 0.127, "(110)": 0.305, "(101)": 0.281, "(011)": 0.139, "(111)": 0.275}}, "PBEsol": {"rho_lambda_1e-16_ohm_m2": {"along a": 18.1, "along b": 57.9, "along c": 54.0, "mean": 33.0}, "mean_speed_1e5_m_s": 4.8, "ballistic_conductance_1e15_S_m2": {"(001)": 0.162, "(100)": 0.319, "(010)": 0.145, "(110)": 0.312, "(101)": 0.291, "(011)": 0.159, "(111)": 0.286}}, "LAK": {"rho_lambda_1e-16_ohm_m2": {"along a": 18.3, "along b": 78.2, "along c": 79.5, "mean": 37.5}, "mean_speed_1e5_m_s": 4.75, "ballistic_conductance_1e15_S_m2": {"(001)": 0.12, "(100)": 0.305, "(010)": 0.109, "(110)": 0.297, "(101)": 0.27, "(011)": 0.118, "(111)": 0.264}}, "HSE06": {"rho_lambda_1e-16_ohm_m2": {"along a": 18.7, "along b": 122.0, "along c": 122.0, "mean": 43.0}, "mean_speed_1e5_m_s": 6.28, "ballistic_conductance_1e15_S_m2": {"(001)": 0.0866, "(100)": 0.288, "(010)": 0.076, "(110)": 0.278, "(101)": 0.25, "(011)": 0.0864, "(111)": 0.243}}}, "at_0_K": {"Hall_coefficient_1e-10_m3_C": {"r²SCAN": {"equal_mean_free_paths": {"field along a": 45.2, "field along b": 8.12, "field along c": 7.2, "mean": 20.2}, "equal_relaxation_times": {"field along a": 36.2, "field along b": 5.05, "field along c": 5.84, "mean": 15.7}}, "HSE06": {"equal_mean_free_paths": {"field along a": 102.0, "field along b": 7.14, "field along c": 8.26, "mean": 39.1}, "equal_relaxation_times": {"field along a": 74.6, "field along b": 1.98, "field along c": 3.74, "mean": 26.8}}}, "largest_change_of_a_component_with_finer_meshes_and_sheets_in_r²SCAN": {"equal_mean_free_paths": {"1e-10_m3_C": 0.18, "percent_of_the_largest_component": 0.4}, "equal_relaxation_times": {"1e-10_m3_C": 0.17, "percent_of_the_largest_component": 0.5}}}, "copper_calculated_likewise": {"Hall_coefficient_at_295_K_1e-10_m3_C": {"with_the_phonons'_scattering": {"r²SCAN": -0.399, "PBEsol": -0.389, "RPBE": -0.477}, "equal_mean_free_paths": {"r²SCAN": -0.357, "PBEsol": -0.358, "LAK": -0.35, "HSE06": -0.375}, "equal_relaxation_times": {"r²SCAN": -0.452, "PBEsol": -0.453, "LAK": -0.444, "HSE06": -0.472}}, "transverse_magnetoresistance_at_100_T_nm_percent": {"r²SCAN": 0.027, "PBEsol": 0.027, "LAK": 0.027, "HSE06": 0.028}}, "structure_in_r²SCAN": {"conventional_cell": {"lengths_A": [3.515, 11.0803, 5.2831], "angles_deg": [90.0, 90.0, 90.0]}, "primitive_vectors_A": [[-1.7575, 5.5401, 2.6415], [1.7575, -5.5401, 2.6415], [1.7575, 5.5401, -2.6415]], "fractional_sites": [["Ni", 0.0, 0.0, 0.0], ["Si", 0.3452, 0.01, 0.3352], ["Si", 0.6748, 0.01, 0.6648], ["P", 0.7592, 0.2592, 0.5], ["P", 0.403, 0.2411, 0.1619], ["P", 0.0792, 0.2411, 0.8381]]}, "notes_on_the_results": {"doubts": ["In HSE06 the program warned of a possible lower state, with a gap or unpaired spins, though true metals can get that warning too. None was searched for.", "In r²SCAN its ρλ differs 3.7-fold between directions, so a polycrystal's Hall coefficient can lie far from this mean."]}, "run_times": ["relaxation of the crystal in our DFT code, with no result as it ran out of memory: 624 s on 32 vCPUs (Intel Xeon).", "r²SCAN relaxation of the crystal, with a search for lower electronic states, in our DFT code (6 atoms): 111 s on one H100.", "r²SCAN Fermi sheets at 295 K, with their orbits in a magnetic field, in our DFT code (6 atoms): 125 s on 16 vCPUs (Intel Xeon).", "r²SCAN Fermi sheets at 0 K, with their orbits in a magnetic field, in our DFT code, 2 runs (6 atoms): 72 to 204 s each on 16 vCPUs (Intel Xeon).", "PBEsol Fermi sheets at 295 K, with their orbits in a magnetic field, in our DFT code (6 atoms): 112 s on 16 vCPUs (Intel Xeon).", "LAK Fermi sheets at 295 K, with their orbits in a magnetic field, in our DFT code (6 atoms): 86 s on 16 vCPUs (Intel Xeon).", "HSE06 Fermi sheets at 295 K, with their orbits in a magnetic field, in our DFT code (6 atoms): 167 s on 16 vCPUs (Intel Xeon).", "HSE06 Fermi sheets at 0 K, with their orbits in a magnetic field, in our DFT code (6 atoms): 108 s on 16 vCPUs (AMD EPYC).", "r²SCAN phonons and their Hall coefficient, in our DFT code (6 atoms): 8,388 s on 32 vCPUs (AMD EPYC)."]}